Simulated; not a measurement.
{"formula": "Fe2GeO4", "space_group": "I4_1/a", "property": "an insulator's band gap by Slater's half-occupation idea, a semilocal stand-in for GW", "method": {"name": "the DFT-1/2 method, starting from the crystal as relaxed in r²SCAN+U (U = 2.5 eV on Fe)", "program": "VASP 6.6.1; Quantum ESPRESSO 7.5 for the free atoms' tabulated potentials", "in_general": "Ferreira, Marques and Teles's method (2008) adds to PBEsol the change in an atom's potential on losing half an electron, cut off to give the widest gap. It is self-consistent, without spin–orbit coupling. Against Tran and Blaha's measured gaps (2017), ours average 0.3 eV too wide for 32 semiconductors (at worst 1.0), and too narrow for five wide-gap oxides (0.5), seven wide-gap halides (1.0), and copper(I) oxide and halides (0.9). Quantum ESPRESSO's atomic code gives that change in the potential, and VASP the levels. Our own scripts trim the change, add it to the PAW data, choose the shells and radii, and find the band edges.", "caveats": ["The method is poor for magnets. In our tests the gaps of Fe₂O₃, MnO and NiO lay 0.6, 1.6 and 3.3 eV under the measured ones, Cr₂O₃'s wasn't widened, and CoO's and EuO's stayed closed. Both spins have the same correction here, but Doumont, Tran and Blaha (2019) did little better on the first five with one that depends on the spin. It can also err the other way: ferromagnetic GdN got a least direct gap of 1.9 eV, for a measured optical gap of 0.9 (Trodahl et al., 2007)."]}, "notes": ["The method is poor for magnets. In our tests the gaps of Fe₂O₃, MnO and NiO lay 0.6, 1.6 and 3.3 eV under the measured ones, Cr₂O₃'s wasn't widened, and CoO's and EuO's stayed closed. Both spins have the same correction here, but Doumont, Tran and Blaha (2019) did little better on the first five with one that depends on the spin. It can also err the other way: ferromagnetic GdN got a least direct gap of 1.9 eV, for a measured optical gap of 0.9 (Trodahl et al., 2007)."], "values": {"band_gap_in_PBEsol-1/2_in_eV": null, "excess_of_the_least_direct_gap_over_the_band_gap_in_PBEsol-1/2_in_eV": null}, "structure": {"origin_choice": 2, "cell": {"a": 5.953, "c": 8.469}, "sites": [["Fe", "8c", 0, 0, 0], ["Ge", "4b", 0, 0.25, 0.625], ["O", "16f", 0.0054, 0.0062, 0.7463]], "relaxed_in": "r²SCAN+U (U = 2.5 eV on Fe)", "starting_structure": "a measured one from the Crystallography Open Database"}, "notes_on_the_results": {"notes": ["Band gap in PBEsol-1/2, by VASP, on the structure and in the magnetic order that r²SCAN+U gave: not settled, since it ended without a gap, and its open shell may be in other orbitals than the ground state's: it began from free atoms.", "Moments within atomic spheres in PBEsol-1/2: Fe 3.25 μB (r²SCAN+U has 3.47), O 0.06 to 0.18 μB (r²SCAN+U has 0.06)."]}, "run_times": {"this_calculation": ["VASP, PBEsol-1/2 ground state and band-edge search, with the coarser runs that choose the correction (28 atoms, 32 k-points, spin-polarised): 99 min on 16 vCPUs (AMD EPYC)."]}}